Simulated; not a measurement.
{"formula": "Ag3(AsF6)F2", "space_group": "C222", "property": "piezoelectric response", "method": {"name": "r²SCAN+rVV10, from the Berry phases and stresses of strained cells, the Born charges and the vibrations at Γ, at 0 K, with the response to a field in r²SCAN", "program": "dft", "known_error": "In our tests of r²SCAN on three crystals like wurtzite, d₃₃ was 2 to 20% from the measured one, and a soft crystal's coefficients, or those whose electrons' and atoms' parts largely cancel, can be much further off."}, "notes": ["The remaining notes are on the crystal's structure and ground state.", "r²SCAN+rVV10 puts Cu's and Ag's filled d levels too high, so such a compound's gap is typically 1 to 2 eV too narrow, and can close."], "caution": "The crystal's structure or ground state is in some doubt; see the notes after the results.", "values": {"largest_longitudinal_e_C_per_m2": null, "largest_longitudinal_d_pC_per_N": null, "largest_shear_d_pC_per_N": null, "size_of_hydrostatic_d_pC_per_N": null, "largest_longitudinal_g_mV_m_per_N": null, "largest_thickness_coupling_k2_percent": null, "largest_shear_thickness_coupling_k2_percent": null, "largest_clamped_film_e31f_C_per_m2": null, "largest_harvesting_figure_GPa": null, "e_C_per_m2": null, "d_pC_per_N": null}, "structure": {"cell": {"a": 5.599, "b": 7.609, "c": 8.836}, "sites": [["Ag", "2a", 0, 0, 0], ["Ag", "4k", 0.25, 0.25, 0.7956], ["As", "2d", 0, 0, 0.5], ["F", "4g", 0, 0.2781, 0], ["F", "4h", 0, 0.2266, 0.5], ["F", "8l", 0.2197, -0.0043, 0.6409]], "relaxed_in": "r²SCAN+rVV10", "starting_structure": "a calculated one from the Alexandria database"}, "ground_state": {"method": "r²SCAN+rVV10", "program": "dft", "energy_above_hull_meV_per_atom": 116, "magnetic_order": "none"}, "notes_on_the_results": {"notes": ["No reliable coefficients were found. A vibration at Γ is imaginary, at 49i cm⁻¹, so in r²SCAN+rVV10 the crystal would distort, unless zero-point motion or heat holds it. The response to a strain is given only at a minimum. That vibration's kinetic energy is 70% F and 30% Ag. Moving the atoms along the vibration at 49i cm⁻¹ would lower the space group to C2.", "The remaining notes are on the crystal's structure and ground state.", "The crystal's relaxation moved far from the starting structure.", "The crystal's strongest bonds, judged by their lengths, formed layers before its relaxation, and now form a three-dimensional network."]}, "run_times": {"this_property": ["r²SCAN+rVV10 finite-difference Γ-point phonons with their ground state (12 atoms, 96 k-points): 2.5 min on 16 vCPUs (Intel Xeon).", "r²SCAN DFPT permittivity and Born charges with their ground state (12 atoms, 96 k-points, further k-points of its own for the field's response): 37 s on 16 vCPUs (AMD EPYC).", "Together these used 50 vCPU-minutes."]}}